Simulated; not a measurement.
{"formula": "Tl6SeSF2", "space_group": "P1", "property": "relaxed structure and formation energy", "method": {"name": "r²SCAN+rVV10", "program": "our DFT code"}, "notes": ["The values with spin–orbit coupling rest on a further run, with no atom moved. All the others leave it out. In our tests on six compounds, our DFT code and VASP differed by 0.01 eV per atom on average in the coupling's effect on the formation energy.", "The hull is built from a list of measured and predicted phases of these elements, in the same method. Most of those were relaxed by a learned potential and then loosely by DFT, which in a few left the potential's cell as it was.", "Without spin–orbit coupling, which lowers free atoms of Tl, Pb, Bi and Po, the cohesive energy is too high.", "A label such as Tl1 counts that element's sites, in the structure's order.", "Our list of phases has no other structure of this formula, so none was compared.", "Without spin–orbit coupling, a narrow gap in r²SCAN+rVV10 of a compound of Sb, Te, Hg or Tl can be too wide as well as too narrow."], "caution": "Some of these results are doubtful; see the notes after them.", "structure": {"cell": {"a": 7.265, "b": 6.863, "c": 6.727, "alpha": 79.32, "beta": 67.89, "gamma": 59.24}, "sites": [["Tl", "1a", 0, 0, 0], ["Tl", "1a", 0.1223, 0.6858, 0.5417], ["Tl", "1a", 0.3169, 0.3094, 0.9854], ["Tl", "1a", 0.4091, 0.0089, 0.5097], ["Tl", "1a", 0.6166, 0.6891, 0.9679], ["Tl", "1a", 0.7812, 0.3001, 0.5262], ["Se", "1a", 0.8767, 0.6588, 0.2692], ["S", "1a", 0.5312, 0.354, 0.2492], ["F", "1a", 0.2369, 0.9485, 0.251], ["F", "1a", 0.4108, 0.6092, 0.7614]], "relaxed_in": "r²SCAN+rVV10", "before_relaxation": {"source": "a calculated one from the Alexandria database", "space_group": "P1", "cell": {"a": 7.3, "b": 7.309, "c": 7.461, "alpha": 89.69, "beta": 64.27, "gamma": 63.87}, "sites": [["Tl", "1a", 0, 0, 0], ["Tl", "1a", 0.0191, 0.8168, 0.5114], ["Tl", "1a", 0.2514, 0.3753, 0.9936], ["Tl", "1a", 0.2921, 0.1416, 0.4798], ["Tl", "1a", 0.6289, 0.6522, 0.9776], ["Tl", "1a", 0.695, 0.4181, 0.4682], ["Se", "1a", 0.7738, 0.7693, 0.29], ["S", "1a", 0.4292, 0.4283, 0.2575], ["F", "1a", 0.231, 0.9723, 0.2054], ["F", "1a", 0.3464, 0.6391, 0.808]]}}, "values": {"formation_energy_eV_per_atom": -0.964, "energy_above_hull_meV_per_atom": 44, "cohesive_energy_eV_per_atom": 3.13, "band_gap_eV": 0.87, "gap_is_direct": false, "least_direct_gap_eV": 1.09, "density_g_per_cm3": 8.55, "volume_Å3_per_atom": 26.7, "magnetic_order": "none", "formation_energy_with_spin_orbit_eV_per_atom": -0.889, "band_gap_with_spin_orbit_eV": 0.78, "least_direct_gap_with_spin_orbit_eV": 0.99, "dimensions_of_bonding": 3, "is_polar": true, "nearest_neighbours_Å": {"Tl–F": 2.54, "Tl–S": 2.87, "Tl–Se": 2.97}, "neighbours": {"Tl1, Tl2, Tl4 and Tl5": "2 F at 2.59 to 2.94 Å, 1 Se at 2.98 to 3.17 Å and 1 S at 2.87 to 3.01 Å [TlF₂SeS, all to one side, with angles of 80 to 169°]", "Tl3 and Tl6": "2 F (1 at 2.54 to 2.55 and 1 at 2.95 to 3.01 Å), 1 S at 2.90 to 2.92 Å and 1 Se at 2.97 to 2.98 Å [TlF₂SSe, with angles of 83 to 176°]", "Se": "6 Tl at 2.97 to 3.17 Å", "S": "6 Tl at 2.87 to 3.01 Å", "F1 and F2": "6 Tl at 2.54 to 3.01 Å"}, "shortest_distances_of_other_pairs_Å": {"Tl–Tl": 3.53}, "lowest_mixture_of_other_formulas": [{"formula": "TlF", "space_group": "Pbcm", "share_of_atoms": 0.4, "formation_energy_eV_per_atom": -1.889, "structure_is_from": "the Materials Project"}, {"formula": "Tl2S", "space_group": "P3", "share_of_atoms": 0.3, "formation_energy_eV_per_atom": -0.418, "structure_is_from": "the Materials Project"}, {"formula": "Tl2Se", "space_group": "P3", "share_of_atoms": 0.3, "formation_energy_eV_per_atom": -0.424, "structure_is_by_analogy": true}], "energy_above_that_mixture_meV_per_atom": 44}, "notes_on_the_results": {"notes": ["DFT reaches this structure both by itself and after a learned potential has taken the relaxation's first steps. No distortion of lower symmetry was looked for, except any that an order of spins or orbitals brings, so the crystal may be unstable against one.", "The crystal's relaxation moved far from the starting structure.", "Through its 1 Se, 1 S and 2 F, each Tl shares edges with 5 Tl, and corners with 10 Tl (Tl–F/S/Se–Tl 74 to 177°).", "The formation energy is relative to hcp Tl, trigonal Se, orthorhombic S₈ and F₂ molecules.", "No moments survive from a start with parallel spins.", "The band gap is indirect, from a point near k = (0.01, −0.23, 0.04) to the zone-boundary point k = (0, 0.5, 0). At their nearest, the two edges' k-points lie 0.28 Å⁻¹ apart. The least direct gap lies at the zone-boundary point k = (0, 0.5, 0). Here k is in the reciprocal axes of the conventional cell."], "on_the_method": {"known_error": "On compounds with a large volume per atom in our tests, it missed measured formation enthalpies by 0.06 eV per atom and volumes by 1.7% on average. Its competing phases and elements may have used any of our builds. Put on one zero, their energies agreed within 0.13 meV per atom in nine of ten, but about one magnetic run in fifty ended in another state."}}, "run_times": {"relaxation_and_ground_state": ["The learned potential PET-MAD, first guess at the structure, which DFT may not use (10 atoms): 12 s on 4 vCPUs (Intel Xeon).", "Our DFT code, r²SCAN+rVV10 single point, 2 runs (10 atoms, 36 k-points, spin-polarised): 11 to 15 s each on 16 vCPUs (Intel Xeon).", "Our DFT code, r²SCAN+rVV10 single point (10 atoms, 4×4×4 k-mesh): 33 s on 4 vCPUs (Intel Xeon).", "Our DFT code, r²SCAN+rVV10 relaxation, 6 runs (10 atoms): from 3 s (3×3×3 k-mesh, 2 steps) to 46 s (36 k-points, 14 steps) on 16 vCPUs, summing to 2.4 min.", "Our DFT code, r²SCAN+rVV10 single point with band energies, 2 runs (10 atoms, 100 k-points): 25 s (bands at 37 k-points) and 31 s (bands at 259 k-points) on 16 vCPUs (Intel Xeon).", "Our DFT code, r²SCAN+rVV10+SOC single point with band energies (10 atoms, 4×4×4 k-mesh, bands at 12 k-points): 39 s on 16 vCPUs (Intel Xeon).", "Together these used 74 vCPU-minutes."]}}